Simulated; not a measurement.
{"formula": "BaPdZn2", "space_group": "R3m", "property": "optical response and colour of a metal", "method": {"name": "r²SCAN", "program": "dft", "known_error": "In our tests on 21 metals, its reflectance near 633 nm missed the measured one by 4 percentage points in the median, but by 19 to 28 in copper, TiN and AuAl₂, and in an earlier test by 38 in VN."}, "notes": ["The spectrum is that of independent particles, without local fields or spin–orbit coupling. The free electrons' damping isn't calculated, but taken as 0.1 eV. The transitions between bands are smeared by 0.1 eV, and their lifetimes, which would smooth peaks and dips, are left out.", "A reflectance is a flat surface's at normal incidence, and the colour is that of its mirror reflection in daylight. They and ε are means over polarisations. The film is free-standing and has that mean ε, and the sunlight is AM1.5G. The sphere is far smaller than the wavelength, and a value for a range is a mean over photon energy.", "The lowest plasmon is taken as the first energy at which ε₁ rises through zero with an ε₂ under 2, or under 5 if that zero is sharp. The strongest peak of energy loss can lie far higher."], "caution": "The crystal's structure or ground state is in some doubt; see the notes after the results.", "structure": {"cell": {"a": 4.453, "c": 16.987}, "sites": [["Ba", "3a", 0, 0, 0], ["Pd", "3a", 0, 0, 0.1881], ["Zn", "3a", 0, 0, 0.5111], ["Zn", "3a", 0, 0, 0.8116]], "relaxed_in": "r²SCAN", "starting_structure": "a calculated one from the Alexandria database"}, "values": {"unscreened_plasma_energy_of_free_electrons_eV": 4.97, "least_unscreened_plasma_energy_over_polarisations_eV": 3.22, "polarisation_of_plasmon_and_onset": "across c", "lowest_plasmon_eV": 6.36, "interband_onset_eV": null, "reflectance_percent": {"450 nm": 46, "550 nm": 62, "633 nm": 64, "650 nm": 64}, "permittivity_at_633_nm": {"ε1": -8.8, "ε2": 9.9}, "interband_ε2": {"0.5 eV": 53, "0.75 eV": 33, "1 eV": 25, "1.25 eV": 19, "1.5 eV": 12, "2 eV": 9.1, "3 eV": 5.3, "5 eV": 3.5}, "plasmonic_quality_−ε1/ε2_at_633_nm": 0.88, "colour_CIELAB": {"L*": 83, "a*": -4, "b*": 14, "C*": 14}, "sunlight_absorbed_by_an_opaque_piece_percent": 37, "daylight_through_a_10_nm_film_percent": 47, "width_of_hyperbolic_range_eV": 0.0, "absorption_of_a_small_sphere_in_water_um2_per_um3": {"400 to 700 nm": 34, "700 to 1350 nm": 6.3}, "mean_interband_ε2_from_800_to_2500_nm": 27}, "ground_state": {"method": "r²SCAN", "program": "dft", "energy_above_hull_meV_per_atom": 6, "magnetic_order": "none"}, "notes_on_the_results": {"notes": ["The free electrons' plasma energy is 4.97 eV (5.6 across c and 3.2 along c). The plasmon is given for light polarised across c, where the crystal conducts best. With the transitions between bands, the lowest plasmon lies at 6.36 eV, where that polarisation's ε₁ rises through zero and ε₂, with the free electrons' part, is 1.8. By axis, the lowest plasmons are: 6.36 eV across c and none under 8 eV (a zero at 1.42 eV is too damped) along c.", "Up to 8 eV, the mean ε₂ of the transitions between bands has local peaks of 6.0 at 4.0 eV and 3.3 at 6.6 eV. For light polarised across c, the ε₂ of the transitions between bands is already over 1 at 0.3 eV, the lowest energy that is looked at, so no onset is given. A clear window, in which it stays under 1 just above the plasmon, is looked for only where the plasmon lies under 5 eV.", "At 633 nm, by axis, ε is −13 + 9.9i across c and 0.25 + 10i along c. Depending on the polarisation, it reflects 75% across c and 42% along c, a contrast of 33 points.", "Between 0.5 and 5 eV, a small sphere of it in water absorbs with its most prominent peak at 2.72 eV, where its cross-section for each volume is 62 μm² per μm³ and ε is −3.7 + 3.7i for the polarisation that absorbs most. By 5 eV that cross-section has risen further, to 109. The sphere's plasmon needs ε₁ near −3.5 and a small ε₂.", "From 1.42 eV to 4.46 eV, ε₁ is negative for one polarisation and positive for another, and that is the widest of several such stretches. But to count as hyperbolic it has to be larger in size than ε₂ in both, and no such range is 0.05 eV wide. Within that stretch it comes nearest at 3.31 eV, where ε is −1.6 + 4.4i across c and 2.1 + 5.9i along c.", "The remaining notes are on the crystal's structure and ground state.", "The crystal lies 6 meV per atom above another structure of this formula, one from OQMD in space group Cmcm."]}, "run_times": {"this_property": ["r²SCAN single point with independent-particle optics (4 atoms, 675 k-points, 65 bands, k·p interpolation between the k-points): 42 s on 4 vCPUs (AMD EPYC)."]}}